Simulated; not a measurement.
{"material": "amorphous As₅Se₆₈S₂₇", "nominal_atomic_percent": {"As": 5.0, "S": 27.0, "Se": 68.0}, "how_its_cells_were_made": "A learned potential (a NEP) cooled 6 melts of about 100 atoms (starting temperature 1200 K) at 0.7 K/ps, under 0.3 GPa, and another, PET-MAD, annealed them. VASP, in r²SCAN+rVV10 without spin, then relaxed each glass's atoms and volume at 0 K. The melts were cooled under a load, which was chosen to bring six trial glasses near their measured densities. So fast a quench leaves more disorder than a real glass has, and the composition may really crystallise or unmix.", "cell": "Number 2 of 6. One cell's values scatter about the glass's.", "atoms_in_the_cell": {"As": 6, "S": 27, "Se": 69}, "structure": {"method": "A learned potential's quench, last relaxed in r²SCAN+rVV10 by our DFT code.", "cubic_cell_side_angstrom": 14.594, "positions_angstrom": {"As": [[4.19, 9.7, 8.9], [10.98, 9.39, 5.42], [13.83, 6.88, 1.14], [1.54, 12.32, 8.36], [7.63, 5.28, 10.65], [6.32, 5.66, 2.79]], "S": [[4.83, 14.32, 1.19], [2.07, 2.09, 2.44], [5.28, 0.58, 10.65], [12.8, 4.7, 12.19], [1.56, 14.59, 11.17], [13.21, 10.63, 12.0], [8.22, 0.68, 6.36], [1.77, 0.92, 9.37], [13.94, 1.67, 13.28], [11.29, 7.9, 11.87], [8.26, 13.31, 5.86], [6.26, 8.41, 13.99], [3.57, 13.1, 7.74], [8.48, 5.6, 2.0], [6.83, 14.05, 11.06], [11.4, 9.84, 12.55], [0.99, 5.44, 4.86], [13.17, 11.04, 9.99], [12.52, 5.12, 8.4], [12.99, 12.21, 0.77], [5.61, 10.0, 12.82], [3.14, 8.09, 7.67], [11.96, 4.29, 14.01], [10.8, 3.4, 3.7], [2.38, 2.93, 9.64], [3.15, 5.43, 1.42], [13.99, 4.79, 3.75]], "Se": [[10.79, 13.76, 13.01], [2.32, 10.72, 9.97], [0.48, 11.97, 0.04], [14.03, 14.55, 11.87], [6.34, 3.45, 3.77], [13.21, 1.08, 8.02], [8.43, 11.0, 10.01], [9.27, 9.7, 0.9], [1.57, 1.99, 4.59], [12.77, 8.77, 6.89], [3.33, 7.41, 11.12], [0.3, 7.22, 13.56], [1.53, 3.99, 7.9], [7.87, 7.68, 10.5], [0.89, 7.67, 4.73], [12.82, 0.38, 4.23], [9.28, 4.67, 12.28], [7.52, 9.65, 6.6], [3.97, 4.16, 12.88], [11.25, 7.82, 3.59], [7.02, 4.23, 7.43], [4.72, 6.6, 7.75], [6.46, 6.63, 5.05], [6.31, 2.38, 8.95], [8.15, 14.54, 0.94], [2.95, 8.15, 3.71], [13.5, 11.05, 6.68], [4.28, 12.24, 0.72], [11.56, 6.23, 0.43], [13.76, 0.9, 0.73], [10.15, 7.96, 9.96], [12.55, 10.35, 1.87], [7.68, 3.51, 13.66], [0.01, 5.68, 8.63], [8.45, 8.27, 13.8], [1.43, 10.71, 1.89], [11.2, 2.15, 8.55], [2.58, 7.58, 1.45], [0.02, 4.67, 1.63], [4.41, 5.77, 10.06], [4.68, 3.73, 5.47], [11.91, 5.79, 6.31], [4.38, 11.23, 6.91], [8.02, 12.54, 2.24], [11.76, 12.76, 9.71], [14.3, 10.9, 3.43], [1.3, 0.24, 1.46], [10.66, 1.21, 3.84], [4.99, 5.17, 0.21], [10.06, 11.76, 8.46], [6.19, 8.95, 4.71], [6.16, 11.84, 13.82], [2.96, 2.26, 13.71], [3.68, 1.6, 5.57], [6.83, 12.99, 4.16], [12.64, 14.08, 6.38], [10.46, 0.12, 0.53], [4.84, 0.78, 13.83], [10.14, 4.42, 5.56], [1.25, 10.95, 6.39], [9.08, 8.63, 2.98], [0.35, 5.06, 12.67], [9.3, 8.16, 6.67], [6.59, 12.33, 9.58], [9.7, 0.74, 9.69], [6.2, 0.65, 7.41], [8.94, 4.66, 8.75], [8.69, 3.56, 1.17], [10.03, 1.21, 11.95]]}}, "density": {"method": "The volume that VASP's r²SCAN+rVV10 gave after the learned potential's quench.", "known_error": "It was about 4% under the measured density in 32 chalcogenide glasses and films.", "g_per_cm3": 3.61}, "thermal_conductivity": {"method": "Calculated by the harmonic theory of Allen and Feldman, in r²SCAN+rVV10 without spin, by our plane-wave PAW DFT code. That relaxed the cell's atoms again at its volume, to 0.003 eV/Å, and found its force constants by perturbation theory, at 300 eV and Γ. They were interpolated to 4×4×4 wavevectors. The long-ranged forces of the Born charges are left out in this cell, where the filled and empty levels at that k-point, which may be a defect's, lie within 0.5 eV, and the levels there are smeared by 0.05 eV. A mode's diffusivity sums its couplings to the others by the heat flux, and we gave that sum's delta function a Gaussian's standard deviation of 0.39 meV, which is four spacings of the lower half of the modes. The modes have Bose–Einstein statistics, and the structure is frozen at every temperature. Anharmonicity, the long free paths of sound waves, any electrons' heat and a film's interfaces are left out.", "known_error": "It usually reads low, and it failed its check on changes. For about 35 chalcogenide glasses and films at room temperature, it gave a median of about 0.75 of the measured value, and 0.6 to 1.15 for eight in ten. Most bulk selenides read about 0.7, as did Ge₂Sb₂Te₅, the best-measured film, while one laboratory's films and two Te-rich glasses mostly read high. It followed the changes among bulk Ge–Ga–Se glasses, but among like tellurides it did worse than assuming none. Other temperatures are unchecked, and many such glasses soften or crystallise below 600 K.", "cautions": ["Some of these results are doubtful; see the notes after them."], "at_300_k_w_per_m_k": 0.126, "along_x_y_and_z_at_300_k_w_per_m_k": [0.124, 0.125, 0.13], "by_temperature_w_per_m_k": {"100 K": 0.119, "150 K": 0.123, "200 K": 0.125, "250 K": 0.126, "300 K": 0.126, "400 K": 0.127, "500 K": 0.127, "600 K": 0.127}, "notes_on_the_results": {"cautions": ["In this cell, some interpolated modes away from Γ are imaginary, and are left out."]}}, "run_times": ["r²SCAN+rVV10 relaxation, perturbation theory and Allen–Feldman sums in our DFT code (102 atoms): 1,271 s on 16 vCPUs (AMD EPYC)."]}